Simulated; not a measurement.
{"formula": "Na3NiSiO4(CO3)", "space_group": "P2_1/m", "property": "magnetic ordering temperature, exchange couplings and magnons", "method": {"name": "r²SCAN+U (U = 2.4 eV on Ni) fit to collinear orders' energies, with a classical Monte Carlo", "program": "The DFT code and UppASD 6.0.2", "known_error": "On oxides and fluorides with a U it was mostly too low, and came within a quarter of the measured ordering temperature for 7 of 9 in our first test but only 1 of 11 in a second, where it gave 0.1 to 2 times the measured one, and it was far too high for a ferromagnetic iodide."}, "notes": ["These values belong to the calculated collinear order, which may well not be the real one, and another order would have others.", "The couplings are from the energies of collinear orders, with the relaxed crystal held. 16 runs were made, in cells of up to 52 atoms. The k-meshes have 36 to 72 points.", "The Curie–Weiss temperature is much rougher than an ordering temperature, and can have the wrong sign where couplings compete.", "A coupling's neighbours are the number of such pairs that an atom of its first site has, on average.", "With the same couplings, quantum spins S would have mean-field and Curie–Weiss temperatures (S + 1)/S times as large as these classical ones.", "With a U the couplings and magnons may still be too strong. Classical spins order too low, which can hide that in the temperature.", "The remaining notes are on the crystal's structure and ground state.", "In our tests on oxides, the gap in r²SCAN with a U missed measured ones by 0.5 eV on average, and was about as often too wide as too narrow.", "r²SCAN+U can choose the wrong magnetic order, or give one to a crystal that really has none."], "caution": "Some of these results are doubtful; see the notes after them.", "structure": {"cell": {"a": 5.106, "b": 6.315, "c": 9.022, "beta": 90.93}, "sites": [["Na", "2e", 0.2252, 0.25, 0.0936], ["Na", "4f", 0.2511, 0.5078, 0.7331], ["Ni", "2e", 0.7799, 0.25, 0.6526], ["Si", "2e", 0.3052, 0.25, 0.4308], ["C", "2e", 0.7145, 0.25, 0.9409], ["O", "2e", 0.1472, 0.25, 0.5815], ["O", "2e", 0.4856, 0.25, 0.8839], ["O", "2e", 0.6243, 0.25, 0.4646], ["O", "2e", 0.7573, 0.25, 0.0809], ["O", "2e", 0.9173, 0.25, 0.8545], ["O", "4f", 0.2454, 0.0496, 0.3184]], "relaxed_in": "r²SCAN+U (U = 2.4 eV on Ni)", "starting_structure": "a calculated one from the Materials Project"}, "values": {"curie_temperature_K": 11, "mean_field_temperature_K": 32, "curie_weiss_temperature_K": 32, "model_keeps_the_order": true, "magnon_bandwidth_meV": 28, "spin_wave_stiffness_meV_Å2": 16, "exchange_stiffness_pJ_per_m": 0.04, "mean_spins_with_what_they_induce_μB": {"Ni": 1.0}, "chief_couplings": [{"pair": "Ni–Ni", "distance_Å": 4.78, "neighbours": 2, "J_meV": 0.05}, {"pair": "Ni–Ni", "distance_Å": 5.05, "neighbours": 2, "J_meV": 1.02}, {"pair": "Ni–Ni", "distance_Å": 5.11, "neighbours": 2, "J_meV": 0.08}, {"pair": "Ni–Ni", "distance_Å": 6.31, "neighbours": 2, "J_meV": 2.93}, {"pair": "Ni–Ni", "distance_Å": 7.62, "neighbours": 2, "J_meV": 0.02}]}, "ground_state": {"method": "r²SCAN+U", "program": "dft", "energy_above_hull_meV_per_atom": 40, "magnetic_order": "ferromagnetic", "kind_of_order_is_decided_in_this_method": false}, "notes_on_the_results": {"notes": ["They are fitted to E = −Σ J e·e over pairs of unit vectors, so a positive J favours parallel spins. There are 7 couplings, out to 8.1 Å, which take in those of longer bonds. Of the couplings, 2 are too small to tell from none, and taken as none. The fit misses the energies by 0.01 meV per spin, where those energies span 7.1 meV per spin.", "All of one atom's couplings add up to: Ni +8.20 meV.", "In the model this order is stable against every small turn, so no spiral, canting or other order lies lower.", "In one direction its order has next to no stiffness, since its layers or chains are hardly coupled or since couplings cancel, and a lone layer or chain of such spins never quite orders. So the Monte Carlo's figure is only an estimate: the temperature at which the order spreads across the finite sample that was simulated, or across one of its layers. Whether and where the real crystal orders would depend on its anisotropy and on quantum fluctuations, which are left out.", "The magnons are from linear spin-wave theory without anisotropy. Their stiffness is the geometric mean of three principal values that run from 2.5 to 260 meV Å².", "The remaining notes are on the crystal's structure and ground state.", "The magnetic order is undecided, since the lowest states are too close to rank with confidence."]}, "run_times": {"this_property": ["r²SCAN+U single point, 16 runs (spin-polarised): from 11 s (26 atoms, 72 k-points) to 81 s (52 atoms, 36 k-points) on 16 vCPUs, summing to 10 min.", "UppASD, classical Heisenberg Monte Carlo temperature scan with the model's ground state and spin waves (2 spins and 10 couplings per cell, supercells of some thousands of spins): 28 s on 16 vCPUs (Intel Xeon).", "Together these used 2.9 vCPU-hours."]}}